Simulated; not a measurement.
{"material": "amorphous SiO₂/largely crystalline HfO₂ with an oxide layer of 75% Ba and 25% Dy", "family": "dipole layers between amorphous silica and largely crystalline hafnia", "design": {"dopant": "Ba", "codopant": "Dy", "share": 25}, "added_cations_1e14_per_cm2": {"Ba": 5.44, "Dy": 1.81}, "method": "Learned potentials made this structure. NEP89 quenched the two films, and PET-MAD relaxed them, and then, with every mass set to 25 u, melted the middle of the stack at 5000 K, held it at 3200 K for 4.5 ps, cooled it to 1400 K in 9 ps and then to 100 K, and relaxed it. r²SCAN in our DFT code at 500 eV (PAW, Γ point, dipole correction) then relaxed it for up to 12 steps, towards 0.12 eV/Å. Atoms tagged 0 stayed where the potentials put them, and those tagged 2 moved as one body. The undoped stacks' and crystalline oxides' values were calculated beforehand in our DFT code, with the same PAW files. A threshold shift is the vacuum step of a blank, which is the same stack with a layer of HfO₂, less this stack's. The learned potential is poor for open 4f shells, so it melted Y in place of Dy, and only the DFT relaxation tells the two apart. There Dy is trivalent, with its 4f electrons held in the core, so their levels are left out of the gap.", "check_against_measurements": "This method missed its check: for six elements, differences between mean shifts were 0.32 V off, where 0.25 was allowed and predicting no change gives 0.44. That supports a large change's direction, and not its size. The other quantities are unchecked. No measured shift was compared for Ba. Measured with Dy alone, in other stacks: about −0.25 V from a 1 nm cap, of which an unknown share reached the interface (Van Elshocht et al., Journal of Vacuum Science and Technology B 27, 209, 2009).", "limits": "There is no silicon channel, gate metal or fixed charge, and the layer was put at the interface by hand. The potentials have no explicit long-range electrostatics. PET-MAD's energies favour large dipoles more than r²SCAN's do, so it probably exaggerates differences between layers. The slab's free faces can set its gap. The melt's height is fixed by an assumed volume for each oxide, which the added thickness mostly repeats.", "note": "This is one small glass. Its step scatters from glass to glass by 0.6 to 1.2 V, depending on the layer, so only the mean of many is a prediction. A state's shares are as our DFT code divides it among the atoms, and another division would give other shares.", "caution": "Some of these results are doubtful; see the notes after them.", "zero_of_the_shifts": "The blank only adds HfO₂ to HfO₂, which should shift nothing, yet its vacuum step lies 0.26 ± 0.05 V from that of the stack with no layer, for an unknown cause. So the zero of these shifts is unsure by about that much, and those from the blank were mostly more negative than the measured ones.", "threshold_shift_of_all_cells_V": {"mean": -1.202, "standard_error": 0.08, "cells": 128, "mean_from_the_stack_with_no_layer": -0.937}, "r2SCAN": {"vacuum_step_hafnia_less_silica_eV": -0.628, "slab_gap_eV": 4.364, "highest_filled_state_shares": {"Si": 0.04, "O": 0.94, "Hf": 0.0, "Ba": 0.02, "Dy": 0.0}, "lowest_empty_state_shares": {"Si": 0.06, "O": 0.55, "Hf": 0.03, "Ba": 0.34, "Dy": 0.02}, "threshold_shift_V": -1.237, "largest_force_left_eV_per_angstrom": 0.081, "dopants": {"Ba": {"effective_coordination_number": 5.27, "oxygen_bond_angstrom": 2.686, "share_of_its_oxygens_on_Si": 0.75, "share_of_its_oxygens_on_Hf": 0.38}, "Dy": {"effective_coordination_number": 5.82, "oxygen_bond_angstrom": 2.262, "share_of_its_oxygens_on_Si": 0.36, "share_of_its_oxygens_on_Hf": 0.73}}, "Si_O_Si_bridges": 41, "oxygens_on_one_Si": 14, "O_O_bonds": 0}, "structure_from_the_learned_potentials": {"cell_angstrom": [10.5, 10.5, 30.0], "elements": "Si O O O O Si O Si O O O O O O O O Si O O O O Si Si O Si Si Si Si O O O O O O O O O Si O O O Si Si O O O Si O Si Si Si Si O O Si O O O O O O O Si Si O O Si Si O Si O O O O O O O Hf O O O O O O Hf Hf Hf Hf Hf Hf Hf O O Hf Hf Hf Hf Hf Hf Hf Hf Hf Hf O O O O O Hf O O O Hf O O Hf O O O O O O O O O O O O O Hf O O Hf O O O O O Hf O O O O O Ba O Ba Ba O O O O O Ba Ba O Dy Dy Ba O O", "tags": "00000110011001011111111110001000100000011011111001110100100101001111111022111212111212111222212111111221221221112122111222122212221122221112211211111111111111111", "positions_angstrom": [[9.438, 1.567, 7.544], [3.667, 6.087, 7.703], [10.252, 8.343, 5.924], [7.912, 2.169, 7.697], [0.241, 3.894, 8.825], [2.3, 9.162, 13.082], [4.513, 6.583, 14.559], [0.986, 3.529, 7.452], [6.335, 0.138, 7.458], [6.182, 3.601, 10.977], [4.104, 2.036, 11.381], [3.45, 8.221, 9.227], [4.907, 9.695, 5.567], [2.702, 10.372, 12.076], [9.073, 8.654, 8.423], [1.835, 7.75, 12.298], [0.386, 7.066, 11.868], [6.598, 1.248, 11.975], [10.147, 8.06, 10.784], [6.266, 8.77, 14.558], [9.946, 6.973, 13.137], [6.33, 6.963, 11.024], [7.216, 1.951, 13.362], [3.741, 8.894, 13.816], [10.1, 4.93, 9.9], [6.342, 1.71, 7.814], [2.511, 9.424, 8.637], [1.383, 8.343, 6.127], [1.275, 9.62, 14.22], [2.467, 2.821, 7.574], [5.47, 8.047, 7.507], [5.261, 2.635, 6.998], [5.908, 2.272, 14.282], [9.355, 0.16, 6.763], [1.267, 4.969, 6.778], [10.402, 2.577, 6.688], [9.43, 6.233, 9.164], [3.481, 10.419, 5.978], [10.253, 1.352, 8.938], [1.643, 10.223, 9.69], [5.38, 6.565, 9.759], [2.72, 5.62, 6.457], [5.886, 3.092, 15.735], [0.606, 5.607, 11.053], [5.863, 1.643, 9.375], [5.535, 7.688, 12.231], [0.989, 5.088, 17.076], [7.583, 8.795, 6.178], [6.082, 9.27, 6.643], [5.643, 2.068, 10.897], [5.092, 7.942, 13.865], [9.034, 7.696, 9.673], [2.229, 6.995, 5.693], [1.501, 1.944, 10.939], [9.071, 9.065, 6.834], [2.196, 9.582, 5.408], [9.896, 4.778, 16.895], [1.453, 8.596, 7.733], [3.56, 4.339, 5.79], [7.558, 7.881, 10.397], [3.37, 10.364, 7.619], [9.988, 0.264, 11.332], [4.518, 7.212, 8.516], [3.714, 2.834, 6.477], [8.238, 1.014, 14.132], [7.906, 3.38, 12.909], [2.655, 1.493, 11.997], [7.574, 4.214, 11.554], [1.778, 4.813, 15.668], [0.512, 0.786, 10.264], [4.476, 3.866, 15.617], [3.457, 1.497, 5.548], [0.326, 9.803, 22.565], [3.83, 2.029, 22.774], [9.044, 8.61, 20.918], [0.245, 2.62, 19.369], [5.583, 8.704, 20.928], [7.329, 0.557, 24.154], [5.633, 3.28, 20.834], [7.325, 9.803, 22.567], [5.443, 0.67, 20.614], [7.77, 6.096, 19.293], [1.919, 0.632, 20.151], [5.577, 6.964, 24.585], [7.185, 4.612, 20.527], [3.828, 0.555, 24.153], [8.887, 2.096, 18.882], [7.214, 10.06, 20.458], [1.999, 7.272, 19.314], [2.077, 8.394, 23.05], [9.078, 3.147, 23.07], [9.076, 4.521, 24.539], [2.078, 1.707, 24.589], [9.12, 7.652, 19.044], [5.578, 8.394, 23.049], [0.312, 10.0, 20.495], [2.206, 2.256, 18.745], [5.473, 2.047, 19.041], [7.798, 5.347, 17.275], [3.804, 4.744, 20.404], [3.728, 10.037, 20.329], [7.326, 5.813, 24.164], [3.827, 5.814, 24.164], [5.536, 5.813, 20.692], [9.076, 6.963, 24.585], [5.576, 9.768, 24.517], [2.468, 2.169, 13.446], [2.075, 4.521, 24.538], [5.578, 3.146, 23.07], [1.529, 6.667, 17.323], [8.708, 7.214, 17.087], [3.633, 8.624, 18.926], [0.327, 5.813, 24.163], [2.135, 5.87, 20.767], [3.825, 4.554, 22.584], [0.328, 0.557, 24.153], [7.341, 8.807, 18.874], [7.17, 0.923, 18.883], [0.328, 8.811, 18.843], [0.326, 4.555, 22.583], [5.577, 4.522, 24.538], [7.328, 4.556, 22.583], [2.0, 8.653, 20.938], [0.328, 2.032, 22.774], [9.08, 9.766, 24.518], [2.076, 6.963, 24.583], [3.982, 3.455, 18.795], [3.827, 7.277, 22.768], [0.326, 7.277, 22.766], [9.078, 8.392, 23.05], [9.04, 3.725, 20.888], [9.133, 0.629, 20.359], [2.079, 3.146, 23.07], [9.078, 1.706, 24.592], [7.327, 7.276, 22.767], [7.329, 2.031, 22.775], [1.591, 4.36, 18.401], [3.705, 6.124, 18.813], [0.513, 4.443, 20.4], [5.58, 1.706, 24.592], [2.078, 9.768, 24.518], [2.221, 3.337, 20.907], [3.888, 0.868, 18.649], [3.822, 9.802, 22.565], [0.132, 7.688, 15.427], [5.98, 6.17, 17.241], [10.43, 2.372, 15.18], [3.497, 0.729, 15.573], [7.139, 5.755, 11.741], [5.736, 1.928, 16.863], [1.788, 1.806, 16.927], [7.21, 4.006, 15.872], [10.47, 6.246, 19.594], [7.37, 10.21, 16.523], [3.243, 4.615, 13.329], [8.888, 4.118, 10.62], [3.938, 5.682, 16.605], [5.574, 7.348, 19.169], [8.414, 9.428, 12.571], [9.231, 1.384, 17.151], [7.376, 3.606, 18.684]]}, "structure_after_r2SCAN": {"cell_angstrom": [10.5, 10.5, 30.0], "elements": "Si O O O O Si O Si O O O O O O O O Si O O O O Si Si O Si Si Si Si O O O O O O O O O Si O O O Si Si O O O Si O Si Si Si Si O O Si O O O O O O O Si Si O O Si Si O Si O O O O O O O Hf O O O O O O Hf Hf Hf Hf Hf Hf Hf O O Hf Hf Hf Hf Hf Hf Hf Hf Hf Hf O O O O O Hf O O O Hf O O Hf O O O O O O O O O O O O O Hf O O Hf O O O O O Hf O O O O O Ba O Ba Ba O O O O O Ba Ba O Dy Dy Ba O O", "tags": "00000110011001011111111110001000100000011011111001110100100101001111111022111212111212111222212111111221221221112122111222122212221122221112211211111111111111111", "positions_angstrom": [[9.438, 1.567, 7.544], [3.667, 6.087, 7.703], [10.252, 8.343, 5.924], [7.912, 2.169, 7.697], [0.241, 3.894, 8.825], [2.408, 9.212, 12.965], [4.616, 6.596, 14.502], [0.986, 3.529, 7.452], [6.335, 0.138, 7.458], [6.29, 3.608, 10.9], [4.19, 2.13, 11.376], [3.45, 8.221, 9.227], [4.907, 9.695, 5.567], [2.889, 10.408, 11.971], [9.073, 8.654, 8.423], [1.948, 7.816, 12.161], [0.509, 7.097, 11.787], [6.705, 1.237, 11.876], [10.201, 8.08, 10.74], [6.346, 8.8, 14.445], [10.102, 6.956, 13.075], [6.366, 6.964, 10.994], [7.343, 1.918, 13.258], [3.803, 8.895, 13.765], [10.16, 4.962, 9.887], [6.342, 1.71, 7.814], [2.511, 9.424, 8.637], [1.383, 8.343, 6.127], [1.351, 9.704, 14.052], [2.467, 2.821, 7.574], [5.47, 8.047, 7.507], [5.261, 2.635, 6.998], [6.025, 2.206, 14.164], [9.355, 0.16, 6.763], [1.267, 4.969, 6.778], [10.402, 2.577, 6.688], [9.43, 6.233, 9.164], [3.481, 10.419, 5.978], [10.253, 1.352, 8.938], [1.635, 10.206, 9.685], [5.41, 6.558, 9.732], [2.72, 5.62, 6.457], [6.064, 3.078, 15.585], [0.731, 5.654, 10.955], [5.841, 1.632, 9.35], [5.546, 7.692, 12.167], [1.183, 5.071, 16.863], [7.583, 8.795, 6.178], [6.082, 9.27, 6.643], [5.72, 2.088, 10.867], [5.159, 7.954, 13.8], [9.064, 7.699, 9.666], [2.229, 6.995, 5.693], [1.588, 1.951, 10.856], [9.071, 9.065, 6.834], [2.196, 9.582, 5.408], [10.091, 4.772, 16.722], [1.453, 8.596, 7.733], [3.56, 4.339, 5.79], [7.594, 7.882, 10.391], [3.37, 10.364, 7.619], [10.048, 0.314, 11.365], [4.518, 7.212, 8.516], [3.714, 2.834, 6.477], [8.375, 0.99, 14.015], [7.987, 3.377, 12.861], [2.739, 1.524, 11.927], [7.649, 4.235, 11.534], [1.947, 4.776, 15.449], [0.541, 0.804, 10.257], [4.658, 3.845, 15.464], [3.457, 1.497, 5.548], [0.544, 9.809, 22.345], [4.048, 2.035, 22.553], [9.265, 8.607, 20.696], [0.459, 2.651, 19.142], [5.8, 8.712, 20.711], [7.547, 0.563, 23.934], [5.852, 3.291, 20.624], [7.543, 9.809, 22.347], [5.644, 0.673, 20.417], [7.977, 6.127, 19.099], [2.117, 0.638, 19.945], [5.795, 6.97, 24.365], [7.396, 4.627, 20.313], [4.046, 0.561, 23.932], [9.104, 2.117, 18.678], [7.427, 10.072, 20.251], [2.205, 7.276, 19.113], [2.295, 8.4, 22.83], [9.296, 3.153, 22.849], [9.294, 4.527, 24.319], [2.296, 1.713, 24.369], [9.324, 7.658, 18.829], [5.796, 8.4, 22.829], [0.528, 9.997, 20.277], [2.419, 2.271, 18.544], [5.676, 2.058, 18.86], [7.98, 5.344, 17.071], [4.017, 4.763, 20.206], [3.936, 10.041, 20.112], [7.544, 5.819, 23.944], [4.045, 5.82, 23.943], [5.753, 5.823, 20.481], [9.294, 6.968, 24.365], [5.794, 9.774, 24.296], [2.508, 2.179, 13.373], [2.293, 4.527, 24.318], [5.796, 3.152, 22.85], [1.769, 6.638, 17.107], [8.893, 7.222, 16.878], [3.854, 8.649, 18.693], [0.545, 5.819, 23.942], [2.331, 5.878, 20.565], [4.043, 4.56, 22.364], [0.546, 0.563, 23.933], [7.558, 8.832, 18.664], [7.387, 0.96, 18.721], [0.548, 8.801, 18.614], [0.544, 4.561, 22.363], [5.795, 4.528, 24.318], [7.546, 4.561, 22.363], [2.223, 8.656, 20.714], [0.546, 2.038, 22.554], [9.298, 9.772, 24.298], [2.294, 6.969, 24.363], [4.215, 3.496, 18.568], [4.045, 7.283, 22.548], [0.544, 7.282, 22.546], [9.296, 8.398, 22.83], [9.251, 3.73, 20.671], [9.372, 0.636, 20.137], [2.297, 3.152, 22.849], [9.296, 1.712, 24.371], [7.545, 7.282, 22.547], [7.547, 2.037, 22.555], [1.837, 4.361, 18.171], [3.913, 6.158, 18.656], [0.72, 4.452, 20.189], [5.798, 1.712, 24.372], [2.296, 9.774, 24.298], [2.442, 3.348, 20.679], [4.089, 0.891, 18.452], [4.04, 9.808, 22.345], [0.357, 7.758, 15.335], [6.162, 6.134, 17.063], [10.625, 2.399, 14.97], [3.697, 0.732, 15.44], [7.164, 5.76, 11.736], [5.95, 1.925, 16.718], [1.972, 1.801, 16.742], [7.39, 3.989, 15.67], [10.681, 6.236, 19.355], [7.555, 10.231, 16.366], [3.452, 4.578, 13.225], [8.986, 4.157, 10.65], [4.086, 5.623, 16.501], [5.797, 7.358, 18.957], [8.522, 9.354, 12.588], [9.439, 1.37, 16.97], [7.594, 3.639, 18.464]]}, "notes_on_the_results": {"known_limit": "Where our DFT code holds a lanthanide's 4f shell in the core, it uses pslibrary's PAW files with an added f projector. That projector was set by agreement with VASP, so a repeat in VASP isn't wholly independent. "}, "run_times": ["melt and quench of 2 cells with the learned potential PET-MAD, 64 runs (161 atoms): 2,192 to 5,043 s each on 4 vCPUs (AMD EPYC, Intel Xeon).", "r²SCAN relaxation in our DFT code, 128 runs (161 atoms): 113 to 1,314 s each on 16 vCPUs (AMD EPYC, Intel Xeon).", "HSE06 single point in our DFT code, 4 runs (161 atoms): 537 to 1,134 s each on 16 vCPUs (AMD EPYC, Intel Xeon)."]}